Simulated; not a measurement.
{"formula": "K2PbRh2O6", "space_group": "C2/m", "property": "band gap", "method": {"name": "HSE06, without phonons or spin–orbit coupling, but for the values that name the coupling", "program": "dft", "known_error": "In our tests on 13 compounds of Ru, Rh or Os without moments, to which it gave under 2.3 eV, HSE06's gap was always wider than the measured one, by 0.35 eV on average."}, "notes": ["HSE06's band edges were sought on its k-mesh, at points where the ground state's bands lie at or near their edges, and where its own levels pointed to a narrower gap. So a place that symmetry doesn't fix is usually taken from those bands, and is only rough.", "The change that spin–orbit coupling makes to the gap is from HSE06 made self-consistent with it.", "Coordinates of k are in the reciprocal axes of the conventional cell."], "structure": {"cell": {"a": 5.504, "b": 9.68, "c": 6.372, "beta": 107.77}, "sites": [["K", "4g", 0, 0.1678, 0], ["Pb", "2c", 0, 0, 0.5], ["Rh", "4h", 0, 0.3337, 0.5], ["O", "4i", 0.2964, 0, 0.3275], ["O", "8j", 0.235, 0.1791, 0.67]], "relaxed_in": "r²SCAN", "starting_structure": "a guess, made by putting other elements into another crystal's structure, and relaxing or resizing it with learned potentials"}, "values": {"band_gap_eV": 2.37, "gap_type": "indirect", "valence_top_at": "zone-boundary point k = (0, 1, 0)", "conduction_bottom_at": "Γ", "least_direct_gap_eV": 2.75, "least_direct_gap_at": "near k = (0.07, 0.11, −0.02)", "band_gap_with_spin_orbit_eV": 2.35, "least_direct_gap_with_spin_orbit_eV": 2.74}, "ground_state": {"method": "r²SCAN", "program": "dft", "energy_above_hull_meV_per_atom": 0, "band_gap_eV": 1.39, "band_gap_with_spin_orbit_eV": 1.36, "magnetic_order": "none"}, "run_times": {"this_property": ["HSE06 single point with band energies, 2 runs (11 atoms): 8 s (3×3×3 k-mesh, bands at 2 k-points) and 17 s (100 k-points, bands at 8 k-points) on 16 vCPUs (AMD EPYC).", "HSE06+SOC single point with band energies (11 atoms, 3×3×3 k-mesh, bands at 2 k-points): 87 s on 16 vCPUs (Intel Xeon).", "Together these used 30 vCPU-minutes."]}}